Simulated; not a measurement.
{"film": "Ni2Si", "face": "δ-Ni₂Si(100)", "precursor": "Ni(Me-amd)2", "co_reactants": ["Si2Cl6", "H2"], "abbreviations": {"HMe-amd": "N,N'-dimethylacetamidine, C4H10N2", "Me-amd": "N,N'-dimethylacetamidinate, C4H9N2"}, "about": "A calculated cycle of thermal atomic layer deposition (ALD), in growth on one face of the film itself, so it says nothing of nucleation on another material. Its values are calculated, and use a measurement only where they say so. The precursor and the process may never have been tried, and volatility wasn't calculated. * marks an adsorbed species, (g) a gas and (s) a solid. Formulas show which atoms are joined, and no multiple bonds.", "caveat": "In rev-vdW-DF2's tests of this slab with Cl, CO and an adatom, a finer k-mesh than the energies' moved an energy of adsorption by up to 0.007 eV (0.5%), a wider cell (where the site was the same) by 0.009 eV (0.7%), and more held layers by 0.07 eV (5.0%), where the percentages are of those energies' mean size. The film is taken to be this form of the crystal, though it may grow in another, or be amorphous.", "series": ["Thermal ALD on δ-Ni₂Si(100) with Si2Cl6 and then H2, in which the metal's precursor changes", "Thermal ALD on δ-Ni₂Si(100) from Ni(Me-amd)2, in which the co-reactant changes", "Thermal ALD from Ni(Me-amd)2 and Si2Cl6 and then H2, in which the film or its face changes"], "conditions": "Ni(Me-amd)2 at 10 Pa for 2 s, then Si2Cl6 at 100 Pa for 10 s, then H2 at 100 Pa for 10 s, each followed by 5 s in vacuum.", "method": {"slab": "The slab was cut from the crystal at rev-vdW-DF2's lattice (a = 5.016, b = 3.715, c = 7.040 Å), and is 6.9 Å thick, with its lowest 44% of atoms held and Ni outermost. In rev-vdW-DF2 it had the lowest surface energy, by only 1 to 3%, of 57 endings of 9 low-index faces that aren't polar, each in its smallest cell, at chemical potentials midway between those of the film's equilibria with its two neighbouring solids.", "dft": "Plane-wave PAW DFT in our DFT code. Each adsorbed fragment and each step was calculated alone on a slab about 11 to 14 Å wide. Learned potentials proposed poses and paths, and rev-vdW-DF2 gave the structures and the adsorbates' harmonic vibrations. r²SCAN+rVV10, optB88-vdW and RPBE are single points on those. optB88-vdW is close kin to rev-vdW-DF2, so their agreement shows little. RPBE has no dispersion, and can leave a molecule unbound on those structures, which acts as a false barrier to its landing, so its kinetics means little for bulky precursors.", "network": "The steps were listed by rule: the loss of each ligand, the scissions of small fragments, chosen transfers of H and of ligands, and the ways to volatile products. A step outside that list may be faster. A metal complex or silane that any of our cycles doses is taken only in the pose in which it lands, even where a step makes it on the face. Some have a form that is lower by 0.2 to about 2 eV, so such a step can be far too slow. A larger ligand breaks down only by the one or two routes that a rough search with the learned potential PET-MAD found easiest, and takes H in one order. That choice matters: for one Ru precursor, adding other cycles' carbon fragments cut the growth 7 to 600 times, and the precursor's own deposition thousands of times.", "rates": "Harmonic transition-state theory, on the adsorbates' own modes less a saddle's lowest, with those under 50 cm⁻¹ raised to that, and ideal gases with their full entropy. There's no tunnelling, and equivalent paths count once. Diffusion and a molecule's landing in its adsorbed state are assumed to have no barrier. An atom joins or leaves a solid, with no barrier, as a bare adatom. On a flat face a lone one usually lies well above the solid, so the last ligand may leave more easily at a real step or island. A metal atom can also do so with one of the face's O, as at a kink, and in a further run with one halogen. Either can give etching, which may or may not be real. Where DFT's layers of a compound film's own elements, or of Al or Zn, gather into islands, atoms also pass straight between those and the solids, which can speed etching as well as growth, though a step's values are a lone adatom's. Other atoms first have to leave theirs.", "simulation": "Our own mean-field rate equations, with 15 sites a nm² and nothing fitted to measurements, ran from the clean face for up to 100 cycles. Residues can go on building up for thousands, so even a growth that isn't marked as still changing may later fall, or stop. By-products never return, one with a metal, Si or B but no C or H leaves no faster than its vapour pressure in that functional allows (where it isn't also a reactant, and the calculated solids and 100 Pa of O2 can make it up; RPBE's is often many powers of ten above the others', and can give false etching), and the face keeps its structure. In a cycle, residues stay on top and block the face, and a solid that their chemical potentials favour is only noted. The precursor was also run by itself, on the steps that all its cycles on this face share, and once more with its metal's carbides, nitrides, oxides and phosphides free to grow and one atomic layer of the film within reach. Any carbon of its own can also become graphite, with no barrier, in a third such run, and in no other. In those three its own O, and its N except on a nitride, are crowded as its other fragments are. No other solid has a surface of its own, so the model can miss the growth of an oxide that ends a real window. The cycles ended sooner only where they repeated exactly, or were very slow to integrate. Any others are marked as still changing if their deposit varied by over 5% plus 0.005 atoms a nm² in the last 30, unless they swing. A swing's mean can depend on the time steps. The metal and each calculated compound of the film's two elements can grow, with no barrier to nucleation or to mixing, though a bare metal atom reaches a compound only through its pure solid, and one atomic layer of the earlier film can react in each cycle, or in the whole of a reactant's run by itself. Many windows rest on that depth. Si or B that nothing takes up stays adsorbed, so its dose limits itself by assumption. Bare foreign adatoms that are under 1e-20 a site name no solid, unless the face also holds islands of them, or bare carbon chains.", "crowding": "A fragment's binding weakens as in DFT's layers of it, or of one with the same two or more atoms other than H, and steeply beyond the densest, which a small cell can make too sharp for a large ligand. Any other, and NH3, is raised by the layer's spreading pressure times its van der Waals footprint, and if it's volatile by at most its binding. Any attraction in DFT's layers is left out, unless single atoms gather into islands. A gas with a calculated vapour pressure counts as volatile above 1e-4 Pa, a sharp switch that can itself start or stop the growth. Only this cycle's own layers lend their curves, so another cycle on this face may crowd the same fragment differently. A molecule that may lie on top of the layer takes almost no room, so one that evaporates slowly can pile up past a layer. A metal complex's saddle is raised as its reactants are, and any other by the mean of its two sides. There are no hydrogen bonds between unlike species, so NH3 and H2O are hindered too much. In 5678 of our rev-vdW-DF2 calculations of a fragment or a saddle in a layer of another, made after this rule was chosen, the mean rise was 0.52 eV, and 0.80 eV by this rule, whose mean error was 0.50 eV (77% of the rises' mean size). 40% of those layers were of O, CO, Cl or F, and 75% on pure metals. A full layer can jam, since a step's products need their whole size in it, which can give a false lack of growth. Growth can be very sensitive to those sizes: making one residue 7% smaller cut one cycle's a hundredfold, and giving fragments that differ only in H their own sizes, in place of one, moved some onsets by over 200 K, in several functionals alike. The model also assumes that H crowds only H, that bare metal atoms crowd only each other, that a co-reactant's own O, N, halogen, Si, B, Al or Zn species crowd only each other (but for O beside a halide or oxide precursor), and that all the rest crowd each other. In DFT's layers those groups do crowd each other. The assumption stands in for a real layer's defects and for reactions on top of it, so the groups' amounts can add up to more than a real face holds. One further run has a single group. Where a layer was calculated in two cells, and its lone fragment binds more strongly in the wider one than in the narrower, that gain is left out, as is any smaller repulsion."}, "checks_against_measurements": ["This model missed our pass mark against published processes (70% of each outcome right, and temperatures within 50 K, better than guessing their median and 75% in order). So did an earlier version, whose cases guided its changes. It ran at its own doses, on flat faces, and is fitted to no case, but wasn't built blind to any. Growth counted, self-limited or not, at any temperature that the paper tried, unless one foreign solid stayed favoured. The figures are rev-vdW-DF2's. Its new cases are too few for a pass. Of 6 processes that grew the metal, it grew it in 3, but all of those are just old cases with one more dose. In 6 that grew an oxide or a nitride, it grew no metal, but nothing else either. For 7 precursors, its temperatures of decomposition were a mean 219 K from the published ones (42% of the absolute temperature; +162 K with its sign), or 120 K (23%; +40 K) if their carbon can become graphite, against 85 K for guessing their median. Many of the published ones are only upper bounds, and one is disputed. On the old cases, which are no test of the changes, it grew the metal in 19 of the 24 that did (RPBE in 4, and rev-vdW-DF2 in 2 if every adsorbate crowds every other), and wrongly in 3 of the 11 that didn't. It was off by 78 K (16%; +58 K) in 18 lowest reported temperatures of growth, against 47 K for guessing, and by 267 K (50%; +255 K) in 8 of decomposition, or 126 K (24%; +37 K) with graphite, against 86 K. Temperatures outside 50 to 650 °C count as those ends, and without graphite 9 of the 15 precursors didn't decompose below 650 °C. Most of the processes that grew the metal burn the ligands of Ru, Rh or Ir, and none confirms the model's growth from a chloride, or of a silicide or an aluminide.", "Against the tabulated enthalpies of 26 whole reactions of 12 precursors (halides, carbonyls and RuO₄), for each molecule of precursor, the mean absolute error was 1.57 eV (47% of the mean size) in rev-vdW-DF2, 1.59 (47%) in r²SCAN+rVV10, 1.94 (57%) in optB88-vdW and 1.76 (52%) in RPBE. Every one was too far uphill in every method, so the methods' spread doesn't show this error. VASP repeated three of them in all but RPBE, and was a further 0.05 to 0.36 eV uphill (2% to 13% of the error). In rev-vdW-DF2, 93 differences between them of over 0.3 eV (5.1 on average) were 15% off, and 95% had the right sign. So rev-vdW-DF2 missed our pass mark (0.5 eV and 15%). For 3 that burn two precursors' ligands, the mean absolute error was 5.53 eV (8.9% of the mean size) in rev-vdW-DF2, 4.46 (7.1%) in r²SCAN+rVV10, 5.67 (9.1%) in optB88-vdW and 4.88 (7.8%) in RPBE. So rev-vdW-DF2 missed our pass mark (the same).", "Against 15 barriers of small molecules on Ru, Rh, Ir and NiAl, derived from measurements (three are those of functionals that match molecular beams, one of them RPBE), the mean absolute error was 0.41 eV (46% of the mean size) in rev-vdW-DF2, 0.50 (55%) in r²SCAN+rVV10, 0.35 (39%) in optB88-vdW and 0.16 (18%) in RPBE. On average rev-vdW-DF2 put the 7 from the gas 0.56 eV (77%) too low, the 5 splittings on the surface 0.29 eV (31%) too low and the 3 recombinations 0.28 eV (22%) too high. In rev-vdW-DF2, 29 differences between them of over 0.2 eV (0.87 on average) were 58% off, and 86% had the right sign. So rev-vdW-DF2 missed our pass mark (0.2 eV and 25%, with differences under 50% off and 85% right in sign). RPBE met it. Trends between faces are barely tested. No measured case had a halogen, a precursor or a large ligand, or was on Mo or a silicide.", "Against 9 binding energies of H, O and small molecules on Ru, Rh and Ir, derived from measurements, the mean absolute error was 0.33 eV (29% of the mean size) in rev-vdW-DF2, 0.49 (43%) in r²SCAN+rVV10, 0.33 (29%) in optB88-vdW and 0.29 (25%) in RPBE. In rev-vdW-DF2, all of them were too strong. RPBE's error is mostly that of NH₃ and two alkanes, which it binds too weakly or not at all. In rev-vdW-DF2, 7 differences between them of over 0.2 eV (0.61 on average) were 25% off, and 100% had the right sign. So rev-vdW-DF2 missed our pass mark (0.2 eV and 25%, with differences under 50% off and 85% right in sign). Trends between faces are barely tested. No measured case had a halogen, a precursor or a large ligand, or was on Mo or a compound."], "this_network": {"fragments": 82, "steps": {"with a saddle": 119, "with no saddle on their lowest proposed path": 2, "with an estimated top": 2, "dropped, since a fragment of theirs falls apart by itself": 1}, "layers": 18}, "how_steps_are_given": "Each functional's list is the reaction energy and the barrier (electronic, in eV), and log10 of the rate constant per second at 200, 300 and 400 °C. All are for the bare face, and count from reactants that lie apart, so crowding changes them. A rate is the constant times each reactant's coverage, and a landing's is for one site at its dose's pressure. The bonds and the prefactor are rev-vdW-DF2's, and the prefactor goes with the electronic barrier at 300 °C. The lists of fastest steps rank only scissions, chosen transfers and desorption, and not additions or most other reverse steps, which may be faster.", "cycle": {"simulation": "rev-vdW-DF2's at 50 °C", "outcome": "unlimited growth, off the film's composition", "its last cycle's balance for each Ni atom, to two figures, without traces but with side reactions, which an endless supply of gas can make huge": "Ni(Me-amd)2(g) → Ni(s) + 2 CH3NC(CH3)NCH2(g) + 0.99 H2(g)", "doubt": "For its gases to leave at 50 °C, the model's crowding has to weaken their binding: CH3NC(CH3)NCH2's by at least 1.4 eV. On a real face they may stay, or react in another way.", "route": "One closed route along that cycle's net flows, for one unit of Ni. Others run beside it, so its net reaction needn't be the balance. On balance this route takes up no Si2Cl6 and H2.", "net": {"reaction": "Ni(Me-amd)2(g) → Ni(s) + 2 CH3NC(CH3)NCH2(g) + H2(g)", "electronic energy, and free energy at 200, 300 and 400 °C with each gas at 1 bar, in eV": {"rev-vdW-DF2": [1.84, 0.12, -0.17, -0.46], "r²SCAN+rVV10": [2.14, 0.43, 0.13, -0.16], "optB88-vdW": [1.84, 0.13, -0.17, -0.46], "RPBE": [1.48, -0.24, -0.53, -0.83]}, "agreement": "The functionals disagree on the sign at 300 °C, where they differ by up to 0.66 eV, or 264% of its mean size.", "by_other_methods": {"about": "Enthalpy at 298 K, partly from measurement. The gases and the solid's free atoms are in each method, in Gaussians, with rev-vdW-DF2's vibrations. The atoms condense by their elements' measured enthalpies of sublimation (CRC Handbook, 2000), and a compound forms from its elements in rev-vdW-DF2. It has no spin–orbit coupling, whose lowering of a heavy atom would put deposition further downhill. No rate or simulation uses it. Against the tabulated enthalpies of 12 reductions of gaseous halides and oxides by H₂, the mean absolute error was 0.46 eV (20% of the mean size) in ωB97M-V, 0.55 (23%) in ωB97M(2) and 0.35 (15%) in CCSD(T). So ωB97M-V missed our pass mark (0.5 eV and 15%). On the 26 reactions by which the slabs' methods were checked, the mean absolute error was 0.72 eV (21% of the mean size) in ωB97M-V, 0.85 (25%) in ωB97M(2) and 0.32 (9.4%) in CCSD(T). On the 3 that burn ligands, the mean absolute error was 1.68 eV (2.7% of the mean size) in ωB97M-V, 1.68 (2.7%) in ωB97M(2) and 0.32 (2.1%) in CCSD(T) (on the 1 that gave a value). No scored case had Rh or Ir. The double hybrid ωB97M(2) can break down on Ni and Co complexes: it gives 4.0 eV for Ni(CO)4 → Ni + 4 CO, over twice CCSD(T)'s 1.9. No scored case had Co.", "enthalpy_at_25_°C_eV": {"CCSD(T)": 1.85, "ωB97M-V": 1.36, "ωB97M(2)": 2.3}}}, "doses": [{"dose": "Ni(Me-amd)2", "sum": "Ni(Me-amd)2(g) → Ni(s) + 2 CH3NC(CH3)NCH2(g) + H2(g)", "steps": [{"step": "Ni(Me-amd)2(g) → Ni(Me-amd)2*", "rev-vdW-DF2": [-4.35, 0.0, 3.7, 3.7, 3.7], "r²SCAN+rVV10": [-4.62, 0.0, 3.7, 3.7, 3.7], "optB88-vdW": [-4.39, 0.0, 3.7, 3.7, 3.7], "RPBE": [-1.92, 0.0, 3.7, 3.7, 3.7]}, {"step": "Ni(Me-amd)2* → Ni(Me-amd)* + Me-amd*", "note": "Its lowest proposed path had no saddle. Any further barrier is the height of a pose on that path over the lowest one.", "rev-vdW-DF2": [-0.32, 0.0, 13.0, 13.1, 13.0], "r²SCAN+rVV10": [-0.47, 0.0, 13.0, 13.1, 13.1], "optB88-vdW": [-0.27, 0.0, 13.0, 13.1, 13.1], "RPBE": [-0.55, 0.0, 13.0, 13.1, 13.1], "log10_prefactor": 13.1}, {"step": "Ni(Me-amd)* → Ni* + Me-amd*", "rev-vdW-DF2": [0.11, 0.4, 8.8, 9.5, 10.0], "r²SCAN+rVV10": [0.2, 0.48, 7.9, 8.8, 9.4], "optB88-vdW": [0.05, 0.36, 9.2, 9.8, 10.3], "RPBE": [0.02, 0.26, 10.3, 10.7, 11.1], "bonds_at_the_saddle": "Ni–N 2.76 Å", "log10_prefactor": 13.0}, {"step": "Me-amd* → CH3NC(CH3)NCH2* + H*", "times": "2", "rev-vdW-DF2": [0.19, 0.84, 5.5, 6.8, 7.8], "r²SCAN+rVV10": [0.16, 0.83, 5.7, 7.0, 7.9], "optB88-vdW": [0.27, 0.96, 4.3, 5.8, 6.9], "RPBE": [0.27, 0.94, 4.5, 6.0, 7.1], "bonds_at_the_saddle": "C–H 1.55 Å", "log10_prefactor": 14.2}, {"step": "CH3NC(CH3)NCH2* → CH3NC(CH3)NCH2(g)", "times": "2", "rev-vdW-DF2": [2.77, 2.77, -9.8, -4.9, -1.4], "r²SCAN+rVV10": [3.11, 3.11, -13.5, -7.9, -4.0], "optB88-vdW": [2.75, 2.75, -9.6, -4.7, -1.3], "RPBE": [1.47, 1.47, 4.0, 6.5, 8.3], "log10_prefactor": 19.4}, {"step": "2 H* → H2*", "rev-vdW-DF2": [-0.04, 0.4, 9.3, 10.1, 10.7], "r²SCAN+rVV10": [-0.05, 0.37, 9.7, 10.4, 10.9], "optB88-vdW": [-0.09, 0.4, 9.4, 10.2, 10.7], "RPBE": [-0.01, 0.47, 8.7, 9.6, 10.2], "bonds_at_the_saddle": "H–H 1.59 Å", "log10_prefactor": 13.7}, {"step": "H2* → H2(g)", "rev-vdW-DF2": [0.58, 0.58, 9.0, 9.9, 10.6], "r²SCAN+rVV10": [0.73, 0.73, 7.4, 8.6, 9.5], "optB88-vdW": [0.52, 0.52, 9.7, 10.5, 11.1], "RPBE": [0.37, 0.37, 11.2, 11.7, 12.1], "log10_prefactor": 15.0}, {"step": "Ni* → Ni(s)", "reaction_energy_eV": {"rev-vdW-DF2": -0.06, "r²SCAN+rVV10": -0.2, "optB88-vdW": -0.02, "RPBE": 0.08}}]}]}, "competing_reactions": {"fastest_steps_of_each_reactant_and_ligand": {"Ni(Me-amd)2*": [{"step": "Ni(Me-amd)2* → Ni(Me-amd)* + Me-amd*", "values": "as above"}, {"step": "Ni(Me-amd)2* → Ni(CH3NC(CH3)NCH2)(Me-amd)* + H*", "rev-vdW-DF2": [0.15, 0.77, 5.9, 7.1, 7.9], "r²SCAN+rVV10": [-0.01, 0.77, 5.9, 7.1, 8.0], "optB88-vdW": [0.25, 0.86, 4.9, 6.3, 7.3], "RPBE": [0.19, 0.98, 3.6, 5.2, 6.3], "bonds_at_the_saddle": "C–H 1.74 Å", "log10_prefactor": 13.9}, {"step": "Ni(Me-amd)2* + H* → Ni(Me-amd)* + HMe-amd*", "note": "Its top is the highest of several saddles.", "rev-vdW-DF2": [-0.4, 0.89, 4.0, 5.6, 6.8], "r²SCAN+rVV10": [-0.53, 0.89, 4.0, 5.6, 6.8], "optB88-vdW": [-0.36, 0.88, 4.1, 5.7, 6.8], "RPBE": [-0.63, 0.76, 5.4, 6.7, 7.7], "bonds_at_the_saddle": "Ni–N 1.96 Å, N–H 1.43 Å", "log10_prefactor": 13.5}, {"step": "Ni(Me-amd)2* → Ni(Me-amd)2(g)", "rev-vdW-DF2": [4.35, 4.35, -24.0, -16.1, -10.6], "r²SCAN+rVV10": [4.62, 4.62, -26.9, -18.5, -12.6], "optB88-vdW": [4.39, 4.39, -24.4, -16.4, -10.8], "RPBE": [1.92, 1.92, 2.0, 5.3, 7.7], "log10_prefactor": 22.2}], "Si2Cl6*": [{"step": "Si2Cl6* → 2 SiCl3*", "note": "Its top isn't a converged saddle, but is held where a learned potential's was.", "rev-vdW-DF2": [-2.08, 0.31, 9.7, 10.3, 10.7], "r²SCAN+rVV10": [-2.19, 0.42, 8.5, 9.3, 9.8], "optB88-vdW": [-1.97, 0.37, 9.1, 9.8, 10.2], "RPBE": [-1.87, 0.57, 7.0, 8.0, 8.7], "log10_prefactor": 13.0}, {"step": "Si2Cl6* → SiCl2SiCl3* + Cl*", "rev-vdW-DF2": [-1.62, 0.27, 9.5, 10.0, 10.3], "r²SCAN+rVV10": [-1.72, 0.32, 8.9, 9.5, 9.9], "optB88-vdW": [-1.48, 0.31, 9.1, 9.6, 10.0], "RPBE": [-1.23, 0.45, 7.6, 8.4, 9.0], "bonds_at_the_saddle": "Cl–Si 2.10 Å", "log10_prefactor": 12.3}, {"step": "Si2Cl6* → Si2Cl6(g)", "rev-vdW-DF2": [1.1, 1.1, 6.4, 8.3, 9.5], "r²SCAN+rVV10": [1.34, 1.34, 3.8, 6.1, 7.7], "optB88-vdW": [1.19, 1.19, 5.5, 7.5, 8.9], "RPBE": [-0.27, 0.0, 13.0, 13.1, 13.1], "log10_prefactor": 17.9}], "H2*": [{"step": "H2* → 2 H*", "rev-vdW-DF2": [0.04, 0.44, 9.3, 10.0, 10.5], "r²SCAN+rVV10": [0.05, 0.41, 9.6, 10.2, 10.7], "optB88-vdW": [0.09, 0.48, 8.9, 9.6, 10.2], "RPBE": [0.01, 0.48, 8.9, 9.7, 10.2], "bonds_at_the_saddle": "H–H 1.59 Å", "log10_prefactor": 13.9}, {"step": "H2* → H2(g)", "values": "as above"}], "Me-amd*": [{"step": "Me-amd* → CH3NC(CH3)NCH2* + H*", "values": "as above"}]}, "the_precursor_alone": {"about": "One dose and purge of the precursor on the clean face at 400 °C, in rev-vdW-DF2's simulation.", "gases_given_off_less_taken_up_per_nm2": {"H2(g)": 240000, "CH3NC(CH3)NCH2(g)": 210000, "Ni(Me-amd)2(g)": -130000, "HCN(g)": 110000, "C2H2(g)": 53000, "C2H4(g)": 2600, "HMe-amd(g)": 32}, "left_on_each_nm2": {"C2*": 3.9, "Ni*": 3.9}, "one_of_its_routes": "Ni(Me-amd)2(g) → Ni(s) + 2 CH3NC(CH3)NCH2(g) + H2(g)", "steps": [{"step": "Ni(Me-amd)2(g) → Ni(Me-amd)2*", "values": "as above"}, {"step": "Ni(Me-amd)2* → Ni(Me-amd)* + Me-amd*", "values": "as above"}, {"step": "Ni(Me-amd)* → Ni* + Me-amd*", "values": "as above"}, {"step": "Me-amd* → CH3NC(CH3)NCH2* + H*", "times": "2", "values": "as above"}, {"step": "CH3NC(CH3)NCH2* → CH3NC(CH3)NCH2(g)", "times": "2", "values": "as above"}, {"step": "2 H* → H2*", "values": "as above"}, {"step": "H2* → H2(g)", "values": "as above"}, {"step": "Ni* → Ni(s)", "values": "as above"}]}, "by_thermodynamics": {"about": "Each reactant's most favourable overall reaction by itself or with the film, whatever its rate, among the calculated solids and this network's gases, by rev-vdW-DF2's free energy at 300 °C.", "Ni(Me-amd)2": {"reaction": "15 Ni2Si(s) + Ni(Me-amd)2(g) → Ni31Si12(s) + Si3N4(s) + 7/2 C(s) + 9/2 CH4(g)", "electronic energy, and free energy at 200, 300 and 400 °C with each gas at 1 bar, in eV": {"rev-vdW-DF2": [-8.43, -10.27, -10.58, -10.87], "r²SCAN+rVV10": [-9.16, -11.0, -11.3, -11.6], "optB88-vdW": [-9.36, -11.19, -11.5, -11.8], "RPBE": [-7.14, -8.97, -9.28, -9.58]}, "agreement": "The functionals agree on the sign at 300 °C, where they differ by up to 2.22 eV, or 21% of its mean size."}, "Si2Cl6": {"reaction": "1/2 Ni2Si(s) + Si2Cl6(g) → NiSi(s) + 3/2 SiCl4(g)", "electronic energy, and free energy at 200, 300 and 400 °C with each gas at 1 bar, in eV": {"rev-vdW-DF2": [-0.29, -0.54, -0.58, -0.63], "r²SCAN+rVV10": [-0.32, -0.58, -0.62, -0.66], "optB88-vdW": [-0.21, -0.47, -0.51, -0.55], "RPBE": [-0.27, -0.53, -0.57, -0.61]}, "agreement": "The functionals agree on the sign at 300 °C, where they differ by up to 0.11 eV, or 19% of its mean size."}, "H2": "none"}, "decomposition_in_the_gas": {"method": "Single points in Gaussian bases in our DFT code, on PBE0-D3(BJ) structures, for the single steps that a search with the learned potential OrbMol-v2 found likeliest. Saddles have transition-state theory's rates, and bonds that break without one a ceiling, from rejoining at every collision. The rates are for 10 Pa of the vapour in 100 Pa of N2, and are forward ones alone, so less is lost where the products rejoin. Surfaces, chains and routes of several steps aren't counted, and can be far faster. Against 5 measured rates of silanes' and aluminium alkyls' eliminations at high pressure, the rates were off by a mean factor of 18.1 in ωB97M-V, 19.8 in PBE0-D3(BJ) and 86.0 in r²SCAN-D4. As free-energy barriers, in ωB97M-V, 8 differences between them of over 0.2 eV (0.68 on average) were 29% off, and 100% had the right sign. So ωB97M-V missed our pass mark (tenfold, with differences under 50% off and 85% right in sign). No transition metal's rate was checked, nor the slowing at low pressure. These rates aren't in the simulation.", "Ni(Me-amd)2": {"fastest_at_400_°C": "Ni(Me-amd)2 → NiH(Me-amd) + CH3NC(CH3)NCH2", "doubts": ["Some of these results are doubtful; see the notes after them."], "log10 of a ceiling on the calculated channels' forward rate per second at 200, 300 and 400 °C": {"ωB97M-V": [-7.4, -2.3, 1.3], "PBE0-D3(BJ)": [-8.8, -3.4, 0.4], "r²SCAN-D4": [-7.5, -3.5, -0.3], "ωB97M(2)": [-10.5, -4.7, -1.8], "CCSD(T)": [-9.3, -5.1, -1.8]}, "notes_on_the_results": {"doubts": ["The fastest channel, Ni(Me-amd)2 → NiH(Me-amd) + CH3NC(CH3)NCH2, needs a change of spin, so its real rate may be lower by many powers of ten.", "ωB97M-V's energy of Ni(Me-amd)2 → NiH(Me-amd) + CH3NC(CH3)NCH2 is 43 kJ/mol below CCSD(T)'s 326 (both electronic), so the main value is unsure.", "The energy of Ni(Me-amd)2 → NiH(Me-amd) + CH3NC(CH3)NCH2 by ωB97M(2) lies 43 kJ/mol outside the other functionals' 283 to 305 (all electronic). Either side may be wrong."]}}, "Si2Cl6": {"fastest_at_400_°C": "Si2Cl6 → SiCl4 + SiCl2", "log10 of the calculated channels' forward rate per second at 200, 300 and 400 °C": {"ωB97M-V": [-7.2, -3.5, -1.0], "PBE0-D3(BJ)": [-7.7, -3.9, -1.3], "r²SCAN-D4": [-7.7, -4.0, -1.3], "ωB97M(2)": [-8.3, -4.4, -1.7], "CCSD(T)": [-8.8, -4.8, -2.1]}}, "H2": {"fastest_at_400_°C": "H2 → 2 H", "log10 of a ceiling on the calculated channels' forward rate per second at 200, 300 and 400 °C": {"ωB97M-V": [-39.8, -31.6, -25.8], "PBE0-D3(BJ)": [-38.0, -30.1, -24.5], "r²SCAN-D4": [-39.4, -31.3, -25.6], "ωB97M(2)": [-39.8, -31.6, -25.8], "CCSD(T)": [-40.2, -31.9, -26.1]}}}}, "simulated_growth": {"about": "Simulated every 25 °C. Growth is the metal's atoms a nm² in the last cycle, and counts from 0.15. It's unlimited, as in chemical vapour deposition, if it's over 30 or if a dose of the precursor by itself still deposits over a quarter as much after 200 to 1,900 s of it, on the shared steps, which lack any traps or routes that this cycle's add. That deposit may then still be changing, by tenfold or more. What one reactant deposits otherwise is named at about that share, and etching is a net loss of the metal. Such rates assume an endless supply of gas. Self-limited growth needn't be saturated, since the cycle may clear the residues that stop a reactant by itself. A window is where growth is self-limited, the metal's share of the deposit is within 9 at.% of the film's, the precursor doesn't go on depositing with its residues, and no foreign solid is named. One is named only if it's favoured at the end of every dose (in unlimited growth, of the precursor's), among the elements and the incomplete set of compounds, nearly all binary, that were calculated. The face also has to hold over one atom a nm² of each of its foreign elements, even if only in whole ligands, so a solid may be favoured within a window too. Of several, the one that gains most for each of its atoms is named, though another may be more stable. All four functionals put every checked deposition from a halide, a carbonyl or RuO4 too far uphill, by about half of its enthalpy's mean size, so a lack of growth, or etching, may be false even where they agree.", "doubt": "Any metal from the precursor by itself grows at this compound face's rates, though it would soon cover the face, so such growth may be false. As the precursor lands, a ligand already lets go of much of its hold on the metal, so its binding includes that, and its first barriers aren't those of the whole molecule. Whether a search finds such a form is partly chance, and can make similar precursors' binding differ by over 2 eV. The precursor's carbon has no sink in the model's main runs, so any that stays shuts the face, and limits the growth by assumption. A lack of deposition by the precursor alone, or a window's upper end, is therefore no sign that it's stable. In the other limit, if its carbon can also become graphite with no barrier, which may be too easy, the precursor alone first goes on depositing at 50 °C in rev-vdW-DF2. Only bare C atoms and chains become graphite, so any other fragments can jam the face, and delay that by over 100 K.", "rev-vdW-DF2": {"outcomes": {"50 to 75 °C": "unlimited growth, off the film's composition", "100 to 175 °C": "unlimited growth, off the film's composition, with solid Si3N4 favoured", "200 to 650 °C": "unlimited growth, off the film's composition, with solid C favoured"}, "°C": [100, 150, 200, 250, 300, 350, 400], "Ni in a cycle": [1300, 38000, 160000, 150000, 140000, 140000, 130000], "Si in a cycle": [0.04, 0.49, 0.72, 1.3, 2.0, 2.2, 2.2], "Ni from the precursor alone, with no sink for its carbon": [930, 21000, 160000, 150000, 140000, 140000, 130000], "Ni from the precursor alone, if its residues can form solids, and its carbon graphite, with no barrier": [930, 38000, 160000, 150000, 140000, 140000, 130000], "C left in broken ligands by its first dose": [17, 12, 8.3, 8.5, 8.1, 7.8, 7.8]}, "r²SCAN+rVV10": {"outcomes": {"50 to 100 °C": "unlimited growth, off the film's composition", "125 to 200 °C": "unlimited growth, off the film's composition, with solid Si3N4 favoured", "225 to 650 °C": "unlimited growth, off the film's composition, with solid C favoured"}, "°C": [100, 150, 200, 250, 300, 350, 400], "Ni in a cycle": [30, 1300, 15000, 86000, 130000, 130000, 130000], "Si in a cycle": [0.024, 0.38, 0.65, 0.87, 1.5, 2.0, 2.2], "Ni from the precursor alone, with no sink for its carbon": [56, 170, 15000, 86000, 130000, 130000, 130000], "Ni from the precursor alone, if its residues can form solids, and its carbon graphite, with no barrier": [56, 280, 15000, 86000, 130000, 130000, 130000], "C left in broken ligands by its first dose": [16, 12, 8.1, 8.1, 8.8, 8.9, 8.5]}, "optB88-vdW": {"outcomes": {"50 to 100 °C": "unlimited growth, off the film's composition", "125 to 150 °C": "unlimited growth, off the film's composition, with solid Si3N4 favoured", "175 to 650 °C": "unlimited growth, off the film's composition, with solid C favoured"}, "°C": [100, 150, 200, 250, 300, 350, 400], "Ni in a cycle": [500, 8400, 76000, 150000, 140000, 140000, 130000], "Si in a cycle": [0.013, 0.28, 0.85, 1.6, 2.2, 2.4, 2.4], "Ni from the precursor alone, with no sink for its carbon": [500, 8400, 76000, 150000, 140000, 140000, 130000], "Ni from the precursor alone, if its residues can form solids, and its carbon graphite, with no barrier": [500, 8400, 76000, 150000, 140000, 140000, 130000], "C left in broken ligands by its first dose": [18, 11, 5.0, 5.0, 4.6, 4.5, 4.6]}, "RPBE": {"outcomes": {"50 to 225 °C": "unlimited growth, off the film's composition", "250 to 275 °C": "unlimited growth, off the film's composition, with solid C favoured", "300 to 650 °C": "unlimited growth, off the film's composition"}, "°C": [100, 150, 200, 250, 300, 350, 400], "Ni in a cycle": [1900, 28000, 160000, 150000, 140000, 140000, 130000], "Si in a cycle": [0, 0, 0, 0, 0, 0, 0], "Ni from the precursor alone, with no sink for its carbon": [1900, 28000, 160000, 150000, 140000, 140000, 130000], "Ni from the precursor alone, if its residues can form solids, and its carbon graphite, with no barrier": [1900, 28000, 160000, 150000, 140000, 140000, 130000], "C left in broken ligands by its first dose": [0.17, 0, 0, 0, 0, 0, 0]}, "rev-vdW-DF2, if every adsorbate crowds every other": {"50 to 75 °C": "unlimited growth, off the film's composition", "100 to 150 °C": "unlimited growth, off the film's composition, with solid Si3N4 favoured", "175 to 250 °C": "unlimited growth, off the film's composition", "275 to 650 °C": "unlimited growth, off the film's composition, with solid C favoured"}, "rev-vdW-DF2, if a metal atom can join or leave the film with one halogen, as at a kink": {"50 to 75 °C": "unlimited growth, off the film's composition", "100 to 175 °C": "unlimited growth, off the film's composition, with solid Si3N4 favoured", "200 to 650 °C": "unlimited growth, off the film's composition, with solid C favoured"}}, "one_simulated_cycle": {"about": "Cycle 100 of rev-vdW-DF2's simulation at 50 °C, on each nm². Only the largest amounts are given.", "doses": [{"dose": "Ni(Me-amd)2", "gases_given_off_less_taken_up": {"CH3NC(CH3)NCH2(g)": 160, "Ni(Me-amd)2(g)": -82, "H2(g)": 82, "HMe-amd(g)": 0.018}, "left_after_its_purge": {"CH3NC(CH3)NCH2*": 3.9, "NiCl2*": 3.1, "Ni*": 2.0, "NiCl*": 0.8, "CH3CNC*": 0.17}, "change_in_solids": {"Ni(s)": 82}}, {"dose": "Si2Cl6", "gases_given_off_less_taken_up": {"H2(g)": 0.1, "CH3NC(CH3)NCH2(g)": 0.032}, "left_after_its_purge": {"CH3NC(CH3)NCH2*": 3.8, "NiCl2*": 3.1, "Ni*": 2.0, "NiCl*": 0.79, "CH3CNC*": 0.17, "CH2NC(CH3)NC*": 0.091}, "change_in_solids": {}}, {"dose": "H2", "gases_given_off_less_taken_up": {"H2(g)": -1.2, "HMe-amd(g)": 1.1}, "left_after_its_purge": {"NiCl2*": 3.1, "CH3NC(CH3)NCH2*": 2.8, "Ni*": 2.0, "NiCl*": 0.79, "CH3CNC*": 0.17}, "change_in_solids": {}}]}, "simulated_window_up_to_400_°C": {"rev-vdW-DF2": "none", "r²SCAN+rVV10": "none", "optB88-vdW": "none", "RPBE": "none", "agreement": "No functional has one.", "rev-vdW-DF2, if every adsorbate crowds every other": "none", "rev-vdW-DF2, if a metal atom can join or leave the film with one halogen, as at a kink": "none"}}